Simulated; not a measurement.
{"formula": "CsDy2Cu3S5", "space_group": "Cmcm", "property": "effective masses", "method": {"name": "r²SCAN without spin–orbit coupling or phonons, as the bare bands' conductivity masses, averaged over each edge's carriers at 300 K", "program": "Our DFT code and BoltzTraP2 26.3.1", "known_error": "We have no test with 4f electrons in the core, and in our tests against HSE06 with spin–orbit coupling, r²SCAN's mean masses were 8% off for the electrons of 12 semiconductors and 13% off for the holes of nine, which were mostly too light."}, "notes": ["A carrier's mass is the harmonic mean over directions.", "The distance to the next band is the least at one k-point, among the states within 0.1 eV of the edge.", "Real 4f levels, which are left out, can lie within the gap, and then take the place of a band edge.", "Coordinates of k are in the reciprocal axes of the conventional cell.", "The remaining notes are on the crystal's structure and ground state.", "Dy is calculated as trivalent, with its 4f electrons held in the core, so their moment and levels are left out. Its PAW file is pslibrary's, regenerated with an added f projector that was set by agreement with VASP.", "r²SCAN puts Cu's and Ag's filled d levels too high, so such a compound's gap is typically 0.6 to 1.1 eV too narrow, and can close."], "structure": {"cell": {"a": 3.949, "b": 14.008, "c": 16.821}, "sites": [["Cs", "4c", 0, 0.0629, 0.25], ["Dy", "8f", 0, 0.1926, 0.5917], ["Cu", "4c", 0, 0.3421, 0.25], ["Cu", "8f", 0, 0.4168, 0.5356], ["S", "4c", 0, 0.7698, 0.25], ["S", "8f", 0, 0.1683, 0.0679], ["S", "8f", 0, 0.4379, 0.1076]], "relaxed_in": "r²SCAN", "starting_structure": "a measured one from the Crystallography Open Database"}, "values": {"electron_mass_mₑ": 0.73, "electron_masses_by_direction_mₑ": {"along a": 0.31, "along c": 2.1, "along b": 2.8}, "electron_density_of_states_mass_mₑ": 1.2, "effective_density_of_conduction_states_at_300_K_per_cm3": 3.2e+19, "conduction_bottom_at": "zone-boundary point k = (0, 1, 0)", "distance_to_the_next_conduction_band_eV": 0.0, "hole_mass_mₑ": 1.7, "hole_masses_by_direction_mₑ": {"along c": 0.86, "along a": 2.2, "along b": 7.8}, "hole_density_of_states_mass_mₑ": 2.7, "effective_density_of_valence_states_at_300_K_per_cm3": 1.1e+20, "valence_top_at": "zone-boundary point k = (0, 1, 0)", "distance_to_the_next_valence_band_eV": 0.04}, "ground_state": {"method": "r²SCAN", "program": "our DFT code", "energy_above_hull_meV_per_atom": 0, "magnetic_order_without_4f_moments": "none"}, "run_times": {"this_property": ["Our DFT code, r²SCAN single point with band energies, 6 runs (22 atoms, 24 k-points): from 14 s (bands at 48 k-points) to 46 s (bands at 253 k-points) on 16 vCPUs (AMD EPYC), summing to 3.4 min.", "BoltzTraP2, band interpolation and Boltzmann transport (22 atoms, 14 bands, 763 irreducible k-points): 35 s on 4 vCPUs (Intel Xeon).", "Together these used 57 vCPU-minutes."]}}